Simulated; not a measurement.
{"formula": "W2MoTe4Se2", "space_group": "P3m1", "property": "spin–orbit splittings at the band edges", "method": {"name": "r²SCAN with spin–orbit coupling", "program": "The DFT code for the states' shares on the atoms", "known_error": "In our tests on 11 semiconductors with no atom heavier than tellurium, r²SCAN's split-off energies were typically 5% under the measured ones (in Carrier and Wei, arXiv:cond-mat/0403409), while its gaps are usually too narrow, and its spin splittings have had only one test against measurement (Sakano et al., arXiv:1205.3005)."}, "notes": ["The bands, and so the gap, were made self-consistent with spin–orbit coupling, with no atom moved.", "The remaining notes are on the crystal's structure and ground state.", "The ground state's two gaps alone don't show whether spin–orbit coupling has inverted the bands.", "With spin–orbit coupling a gap in r²SCAN+rVV10 is usually too narrow, unless the bands are inverted, so it needn't be nearer the real one than the gap without."], "caution": "Some of these results are doubtful; see the notes after them.", "structure": {"cell": {"a": 3.451, "c": 21.481}, "sites": [["W", "1a", 0, 0, 0], ["W", "1b", "1/3", "2/3", 0.3173], ["Mo", "1a", 0, 0, 0.652], ["Te", "1a", 0, 0, 0.2319], ["Te", "1a", 0, 0, 0.4027], ["Te", "1b", "1/3", "2/3", 0.5668], ["Te", "1b", "1/3", "2/3", 0.7371], ["Se", "1b", "1/3", "2/3", 0.0752], ["Se", "1b", "1/3", "2/3", 0.9248]], "relaxed_in": "r²SCAN+rVV10", "starting_structure": "a calculated one from the Alexandria database"}, "values": {"r²SCAN_gap_without_the_coupling_eV": 0.47, "r²SCAN_gap_with_the_coupling_eV": 0.23, "valence_top_at": "H", "conduction_bottom_at": "H", "valence_spin_splitting_meV": 480, "conduction_spin_splitting_meV": 18}, "ground_state": {"method": "r²SCAN+rVV10", "program": "dft", "energy_above_hull_meV_per_atom": 51, "magnetic_order": "none"}, "notes_on_the_results": {"notes": ["In so narrow a gap the coupling may have inverted the bands, which this calculation doesn't check.", "Without the coupling, neither edge is a threefold level that lies clear of the other bands, so no split-off energy is given.", "Spins at the valence edge: the band's two branches lie 481 meV apart, with their spins along [0 0 1]. The second branch is taken as the nearest level with an opposed spin that has over half in common with the edge (here 90%). That is the sum, over the atoms, of the smaller of the two states' shares on each, from a further run that projected them on atomic orbitals. A nearer level with an opposed spin lies 255 meV lower than the edge, but has only 11% in common with it by their shares on the atoms, and so is taken as another band's. The splitting includes any repulsion from that band. The edge is a valley away from the k-points at which time reversal makes them meet, so it has no linear coefficient. Of such points the band comes nearest to the edge at A, 314 meV lower, near which its branches part by 2αk, with α of 0.09 eV Å across [0 0 1] and next to nothing along it.", "Spins at the conduction edge: the band's two branches lie 18 meV apart, with their spins along [0 0 1]. The edge is a valley away from the k-points at which time reversal makes them meet, so it has no linear coefficient.", "The remaining notes are on the crystal's structure and ground state.", "In r²SCAN+rVV10, a gap as narrow as this crystal's is often half the real one, or less."]}, "run_times": {"this_property": ["r²SCAN single point, 2 runs (9 atoms): 14 s (98 k-points) and 18 s (225 k-points) on 4 vCPUs (AMD EPYC).", "r²SCAN single point with band energies, 2 runs (9 atoms, 144 k-points): 17 s (bands at 10 k-points) and 42 s (bands at 78 k-points) on 4 vCPUs (AMD EPYC).", "r²SCAN+SOC single point with band energies (9 atoms, 144 k-points, with a search for the band edges over many further k-points): 41 s on 16 vCPUs (AMD EPYC).", "r²SCAN+SOC single point with band energies (9 atoms, 144 k-points, bands at 3 k-points): 7.9 min on 4 vCPUs (Intel Xeon).", "Together these used 49 vCPU-minutes."]}}